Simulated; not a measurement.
{"formula": "GaCr(BO3)2", "space_group": "R-3", "property": "dielectric response", "method": {"name": "r²SCAN+U (U = 1 eV on Cr) finite displacements for the vibrations and the Born charges, by forces and Berry phases, and HSE06 perturbation theory for the electronic permittivity, at 0 K, in its magnetic order", "program": "dft", "known_error": "In our tests of this method on magnetic insulators in which HSE06 gave a value, most of them with a U, the electronic permittivity was typically 5% from the measured one (12 crystals, whose mean errors reached 10%), and the static one typically 7% (15, many measured at room temperature, whose mean errors reached 21%)."}, "notes": ["Perturbation theory here doesn't take r²SCAN with spin, so the electronic permittivity is HSE06's, on the same structure.", "The indices and the reflectance, at normal incidence, hold well below the gap and above the vibrations, and the polarisability is by Clausius and Mossotti's relation. A single permittivity is a mean over directions, and the single index and the reflectance follow from the mean electronic permittivity. The principal indices are listed lowest first, and the birefringence is their spread.", "Tensors have x along a and y in the plane of a and b, and a Born tensor is that of the atom at its site's listed position, with a row for each direction of the field.", "The listed frequencies are harmonic, at Γ and transverse, with each degenerate set given once. Stability away from Γ wasn't calculated.", "The remaining notes are on the crystal's structure and ground state.", "In our tests on oxides, the gap in r²SCAN with a U missed measured ones by 0.5 eV on average, and was about as often too wide as too narrow.", "r²SCAN+U can choose the wrong magnetic order, or give one to a crystal that really has none."], "structure": {"cell": {"a": 4.579, "c": 14.253}, "sites": [["Ga", "3a", 0, 0, 0], ["Cr", "3b", 0, 0, 0.5], ["B", "6c", 0, 0, 0.2505], ["O", "18f", 0.0011, 0.3011, 0.7495]], "relaxed_in": "r²SCAN+U (U = 1 eV on Cr)", "starting_structure": "a calculated one from the Alexandria database"}, "values": {"static_permittivity": 8.81, "electronic_permittivity": 3.7, "ionic_permittivity": 5.12, "refractive_index": 1.92, "principal_refractive_indices": [1.855, 1.956, 1.956], "birefringence": 0.101, "reflectance_below_the_gap": 0.1, "electronic_polarisability_Å3_per_formula_unit": 9.75, "static_permittivity_tensor": [[8.7, 0, 0], [0, 8.7, 0], [0, 0, 9.03]], "electronic_permittivity_tensor": [[3.83, 0, 0], [0, 3.83, 0], [0, 0, 3.44]], "born_charges_e": [{"site": "Ga", "mean": 3.58, "tensor": [[3.47, 0.08, 0], [-0.08, 3.47, 0], [0, 0, 3.8]]}, {"site": "Cr", "mean": 3.29, "tensor": [[3.3, 0.07, 0], [-0.07, 3.3, 0], [0, 0, 3.26]]}, {"site": "B", "mean": 2.34, "tensor": [[2.99, -0.23, 0], [0.23, 2.99, 0], [0, 0, 1.05]]}, {"site": "O", "mean": -1.93, "tensor": [[-2.06, 0.49, 0.54], [0.39, -2.2, 0.17], [0.44, 0.15, -1.53]]}], "infrared_active_frequencies_cm-1": [246, 262, 296, 354, 428, 458, 689, 704, 953, 1239], "permittivity_that_each_adds": [0.81, 1.29, 0.06, 0.06, 1.51, 0.17, 0.18, 0.33, 0.0, 0.69], "other_optical_frequencies_cm-1": [297, 392, 430, 520, 670, 747, 935, 1257], "highest_polar_longitudinal_frequency_cm-1": 1412}, "ground_state": {"method": "r²SCAN+U", "program": "dft", "energy_above_hull_meV_per_atom": 0, "magnetic_order": "ferromagnetic"}, "notes_on_the_results": {"notes": ["Of the 5.12 that the ions add to the mean permittivity, 1.51 comes from the vibration at 428 cm⁻¹ (kinetic energy 45% Cr and 43% O), 1.29 from that at 262 cm⁻¹ (54% Ga and 41% O) and 0.81 from that at 246 cm⁻¹ (57% Ga, 27% O and 15% Cr). The polar vibrations' mean frequency, weighted by what each adds and taken over inverse squares, is 341 cm⁻¹.", "The lowest optical vibration's kinetic energy is 57% Ga, 27% O and 15% Cr, and the highest one's 75% B and 25% O.", "The structure's symmetry forbids piezoelectricity.", "For comparison, the crystal was relaxed again and calculated wholly in PBEsol, with a U of 2.8 eV on Cr. Its volume there is 0.1% smaller. Its gap on the k-mesh is then 3.00 eV. That gives a mean electronic permittivity of 4.29 and a static one of 9.48, with the lowest vibration at 238 cm⁻¹. That relaxation, and any run in PBEsol with phonons or Berry phases, count in this record's times, but not in its values."]}, "run_times": {"this_property": ["r²SCAN+U finite-difference Γ-point phonons with their ground state (10 atoms, 100 k-points, spin-polarised): 24 s on 16 vCPUs (AMD EPYC).", "r²SCAN+U single point with Berry-phase polarisation, 11 runs (10 atoms, 5×5×5 k-mesh, spin-polarised): 6 to 22 s each on 4 vCPUs (AMD EPYC), summing to 2.7 min.", "HSE06 single point (10 atoms, 25 k-points, spin-polarised): 7 s on 16 vCPUs (AMD EPYC).", "HSE06 DFPT permittivity and Born charges with their ground state (10 atoms, 25 k-points, further k-points of its own for the field's response, spin-polarised): 62 s on 16 vCPUs (AMD EPYC).", "PBEsol+U single point, 2 runs (10 atoms, spin-polarised): 6 s (100 k-points) and 13 s (448 k-points) on 4 vCPUs (AMD EPYC).", "PBEsol+U relaxation (10 atoms, 100 k-points, spin-polarised, 5 steps): 10 s on 4 vCPUs (AMD EPYC).", "PBEsol+U single point with band energies (10 atoms, 448 k-points, bands at 140 k-points, spin-polarised): 9 s on 16 vCPUs (AMD EPYC).", "PBEsol+U single point with band energies, 2 runs (10 atoms, 448 k-points, spin-polarised): 12 s (bands at 38 k-points) and 15 s (bands at 57 k-points) on 4 vCPUs (AMD EPYC).", "PBEsol+U DFPT Γ-point phonons, permittivity and Born charges with their ground state (10 atoms, 100 k-points, further k-points of its own for the field's response, spin-polarised): 22 s on 16 vCPUs (AMD EPYC).", "Together these used 48 vCPU-minutes."]}}